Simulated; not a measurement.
{"film": "amorphous InGaZnO₄ (cooled at 270 K/ps)", "defect": "one H in an oxygen vacancy", "series": "Single H atoms in oxygen vacancies in amorphous InGaZnO₄ (cooled at 270 K/ps), from site to site", "method": "Plane-wave PAW DFT in our DFT code, at the one k-point (¼, ¼, ¼) and at the film's own fixed lattice. r²SCAN found the structures, with the middle of a smooth cutoff at 330 eV in the searches and then at 540 eV. HSE06, DD-PBE0 and HISS are single points at those structures, at 510 eV. DD-PBE0 has 1/ε∞ = 0.279 of exact exchange, by the film's calculated ε∞, and HISS is a double range-separated hybrid. An even number of electrons was relaxed without spin, and then tested for a lower magnetic state in r²SCAN, but in the hybrids only at saddles with a narrow gap. \"HSE06, relaxed\" is no single point, but has each structure converged again in HSE06. At each charge DFT relaxed starting structures about the site, and for a full shell that stayed there a learned potential proposed more. The lowest form at the site was taken, which needn't be the lowest in the cell. Where hops were searched, it then settled, step by step, into any lower minimum that it reaches with its electrons kept, either over less than 0.2 eV or, if that minimum is no hop away, by a way no higher than its lowest hop. Values are for the settled form unless they say otherwise. Only forms with the H on metal were searched, and a hydroxyl beside trapped electrons may lie lower. Further electrons count as the defect's if a metal within 4.2 Å of the H has a good share of them, so their trap may be a new bond beside it. Some starts at −1 moved metals or an O by 1 to 3 Å to make room for one, and how fast such a form arises is unknown. The learned potential followed up only the first round of those starts, and only where that gave a new or lower form. A formation energy has the Fermi level at the conduction edge, counts O from ½O₂ and H from ½H₂ at rest, and has Kumagai and Oba's correction for a charge's images. A level (q/q′) is the Fermi level at which those charges tie. Levels are counted from the same method's conduction edge in the perfect cell, with its atoms at rest, so a negative one is in the gap and a positive one in the band. That edge is at Γ, from a 2×2×2 mesh. Electrons that spread over more than a quarter of the atoms are the band's, and give no value. Atoms' shares and charges, lengths and harmonic wavenumbers are r²SCAN's. A free energy adds the ideal gas and three modes for each atom that comes or goes, and no other change in the film's vibrations or edges. To see whether the glass itself had relaxed, each full shell's form was undone, with any missing O put back in the best of up to 25 holes. A form one hop away wasn't, and may include such a gain. It's the end of one of the lowest few hops, and others may end lower. In, Ga and Zn count as bonded to O within 2.65, 2.35 and 2.5 Å, and to H within 2.45, 2.2 and 2.25. A bond to O is broken or made if it passes that by 0.15 Å on both sides. Coordinates are in Å from the O, the vacant site, the H or the middle of two H.", "film's_making": "The film is modelled by 8 cubic, periodic and stoichiometric cells of 168 atoms, with no surface and no hydrogen of their own. A learned potential cooled each from a melt, at 270 K/ps from 1,900 to 700 K, at no pressure. r²SCAN relaxed the cells to zero pressure, though a cube keeps a shear stress of about 1 GPa, and aged them: it put a vacancy (neutral, and +2) or a proton at each O, or a hydride beside each metal atom, relaxed, undid that and relaxed again, and kept any form that was over 0.04 eV lower with no O–O or metal–metal bond. A wider search can still find lower ones. A sputtered or ALD film isn't made so, and its structure may differ.", "known_errors": "At 34 sites r²SCAN's search was repeated with twice the effort and another seed. Of their 60 forms, 49 kept their energy within 0.05 eV. Seven came out lower, by up to 0.4 eV (about 30% of r²SCAN's gap), and four higher, by up to 0.75. Forms in five compositions were relaxed again in cells eight times as large, in r²SCAN at the lower cutoff and with no new search. Some bare vacancies then gave their electrons to the band, and fell by 0.4 to 1.5 eV (30% of r²SCAN's gap or more), so the small cell can hold forms that a film wouldn't. They were all three neutral ones whose filled level lay within 0.3 eV of the conduction edge, three of 13 from there to 0.7, and seven of nine at +1 within 0.6, but none of 13 deeper forms. With electrons kept at the defect, 39 levels moved by 0.05 eV (root mean square; 4% of that gap), and 81 formation energies by 0.06, but 20 others, in which more than five atoms move over 0.5 Å, by 0.18 (15%). At the same structures, 16 r²SCAN levels differed in VASP by 0.04 eV, and 40 formation energies by 0.07 (root mean squares; 3 and 5% of the gap). From each method's conduction edge, 29 levels lay on average 0.57 eV higher in r²SCAN than in the RPA with G₀W₀'s edge, and 0.40 higher in HSE06 (19 and 14% of G₀W₀'s gap). DD-PBE0's and HISS's differed from the RPA's by 2 and 5% of it (root mean squares), though their gaps are 17% wider. Those tests were made before starts that rearrange the film were added at −1. With about twice the starts, that form's energy then stayed within 0.05 eV at 11 of 16 sites, fell at two, by up to 0.7 eV (about half of r²SCAN's gap), and rose at three, by up to 0.5. In cells eight times as large, 20 forms with two electrons trapped beside one H were relaxed again too. Five of the nine whose filled level lay over r²SCAN's conduction edge or within 0.3 eV of it gave them to the band, but none of 11 deeper ones. With their electrons kept, their levels moved by 0.05 eV (root mean square; 3% of r²SCAN's gap). ", "lab_check": "We found no measured thermodynamic level or formation energy of this defect in an amorphous film, so those and their trends with composition are unchecked. In crystalline ZnO, r²SCAN makes H on an O site a shallow donor, as is observed. Five of hydrogen's harmonic wavenumbers in crystalline ZnO and In₂O₃ were 5.3% from measured ones in r²SCAN (root mean square, with the stretches' anharmonicity taken out), which just misses our bar of 5%. This defect's two were 8% low and 5% high. HSE06's gap of amorphous InGaZnO₄ is 21% under measured ones, and DD-PBE0's and HISS's are 8 to 9% over.", "cell": {"atoms": "In24 Ga24 Zn24 O96", "side_Å": 13.06, "film's_density_g/cm³": 5.75}, "site": "cell 1, site 146 (InGaZn2), an O that was chosen at random, apart from its cell's others", "that_O_in_the_perfect_film": {"its_metals_(and_how_many_O_each_has)": "Ga at 1.90 Å (5 O), Zn at 1.98 Å (4 O), Zn at 2.05 Å (4 O), In at 2.19 Å (5 O)", "Bader_charge_e": -1.28, "electron's_potential_energy_over_the_mean_at_O_eV": -0.05, "atoms_within_3.5_Å_xyz": "O 0.00 0.00 0.00; Ga 1.69 -0.56 -0.66; Zn -1.21 -1.56 0.06; Zn -0.19 2.05 -0.03; In -0.02 -0.08 2.19; O 2.49 0.23 0.93; O -0.40 -2.12 1.80; O 0.84 -1.59 -2.19; O -0.14 2.06 2.09; O -1.95 2.27 -0.75; O -2.87 -0.88 0.95; O 1.58 2.84 -0.35; O 2.27 -2.36 -0.19; O 2.76 0.30 -1.99"}, "cell's_gap_eV": {"r²SCAN": 1.52, "HSE06": 2.63, "DD-PBE0": 3.61, "HISS": 3.57, "HSE06, relaxed": 2.67}, "calculated_static_permittivity_in_the_correction": 12.3, "charges": [{"charge": "+1", "starting_structures": "28", "hydrogen_is": "H on metal", "hydrogen": [{"nearest_O_Å": 2.516, "its_metals": "Ga at 1.67 Å (5 O), Zn at 1.79 Å (3 O)", "Bader_charge_e": -0.46}], "from_the_chosen_site_Å": 0.82, "film's_change": {"furthest_move": "Zn by 1.52 Å", "move_over_0.5_Å": "4 Zn, 7 O and 1 Ga", "bonds_broken": "1 In–O, 1 Ga–O and 2 Zn–O", "bonds_made": "3 In–O, 1 Ga–O and 4 Zn–O"}, "atoms_within_3.5_Å_xyz": "H 0.00 0.00 0.00; Ga 1.28 -1.06 -0.19; Zn -0.51 1.70 0.23; O -0.07 -2.08 1.42; O 2.12 -0.11 1.55; In -0.41 -0.49 2.62; O 0.41 -2.13 -1.65; O 1.26 2.48 0.15; O 2.31 -0.18 -1.55; O -2.35 1.48 -0.27; O -0.63 1.56 2.46; Zn -1.68 -2.67 0.58; O -0.09 0.88 -3.21", "H's_wavenumbers_cm⁻¹": [1607, 848, 722], "formation_energy_eV": {"r²SCAN": 3.06, "HSE06": 3.31, "DD-PBE0": 3.79, "HISS": 4.11, "HSE06, relaxed": 3.33}, "of_which_the_images'_correction_in_r²SCAN_eV": 0.1, "a_lower_form_one_hop_away": {"hop": "from H on metal to a hydroxyl", "barrier_in_r²SCAN_eV": 1.6, "formation_energy_eV": {"r²SCAN": 2.29, "HSE06": 2.46, "DD-PBE0": 2.98, "HISS": 3.38, "HSE06, relaxed": 2.46}}, "to_add_for_a_free_energy_eV": {"note": "Those two gases can't be in equilibrium together. In H₂, water sets a far lower potential for O, which wasn't calculated."}}, {"charge": "0", "starting_structures": "10, of which 7 gave electrons to the conduction band and 1 trapped their charge elsewhere in the film", "hydrogen_is": "H on metal", "hydrogen": [{"nearest_O_Å": 2.582, "its_metals": "Ga at 1.67 Å (4 O), Zn at 1.92 Å (4 O)", "Bader_charge_e": -0.45}], "trapped_electrons": {"of_the_highest_filled_level": "In with 4 O has 30% (and gains 0.49 e)"}, "from_the_chosen_site_Å": 1.04, "film's_change": {"furthest_move": "Zn by 1.72 Å", "move_over_0.5_Å": "6 Zn, 8 O, 2 In and 1 Ga", "bonds_broken": "3 In–O, 2 Ga–O and 5 Zn–O", "bonds_made": "4 In–O, 1 Ga–O and 8 Zn–O"}, "trapped_electrons'_Kohn–Sham_level_eV": {"r²SCAN": -0.12, "HSE06": -0.63, "DD-PBE0": -1.49, "HISS": -1.12, "HSE06, relaxed": -0.74}, "formation_energy_eV": {"r²SCAN": 3.94, "HSE06": 4.03, "DD-PBE0": 4.12, "HISS": 4.55, "HSE06, relaxed": 4.02}}, {"charge": "−1", "starting_structures": "113, of which 56 gave electrons to the conduction band, 9 trapped their charge elsewhere in the film and 3 went to another place or bonding", "hydrogen_is": "H on metal", "hydrogen": [{"nearest_O_Å": 2.649, "its_metals": "Ga at 1.65 Å (5 O), Zn at 1.87 Å (4 O)", "Bader_charge_e": -0.45}], "trapped_electrons": {"of_the_highest_filled_level": "In with 3 O has 26% (and gains 0.82 e), Zn with 3 O has 11% (and gains 0.21 e)", "closest_of_those_metals": "In–Zn at 2.62 Å, against 3.03 in the perfect film"}, "from_the_chosen_site_Å": 1.16, "film's_change": {"furthest_move": "O by 1.75 Å", "move_over_0.5_Å": "10 O, 5 Zn, 3 In and 1 Ga", "bonds_broken": "3 In–O, 3 Ga–O and 6 Zn–O", "bonds_made": "4 In–O, 1 Ga–O and 8 Zn–O"}, "atoms_within_3.5_Å_xyz": "H 0.00 0.00 0.00; Ga 1.17 -1.16 0.07; Zn -0.58 1.71 0.48; O 2.12 -0.37 1.54; O -2.43 1.14 -0.07; O -0.10 -2.09 1.70; O 0.44 -2.25 -1.47; O 2.34 -0.24 -1.42; O 1.32 2.36 0.53; O -0.13 0.67 -2.95; In -0.69 -0.44 2.96; Zn -1.69 -2.78 0.94; Ga 1.60 0.07 -3.09", "H's_wavenumbers_cm⁻¹": [1568, 820, 711], "trapped_electrons'_Kohn–Sham_level_eV": {"r²SCAN": 0.1, "HSE06": -0.38, "DD-PBE0": -1.2, "HISS": -0.75, "HSE06, relaxed": -0.55}, "formation_energy_eV": {"r²SCAN": 4.28, "HSE06": 4.11, "DD-PBE0": 3.79, "HISS": 4.24, "HSE06, relaxed": 4.05}, "of_which_the_images'_correction_in_r²SCAN_eV": 0.08, "to_add_for_a_free_energy_eV": {"note": "Those two gases can't be in equilibrium together. In H₂, water sets a far lower potential for O, which wasn't calculated."}}], "level_(+1/−1)_from_the_conduction_edge_eV": {"r²SCAN": 0.61, "HSE06": 0.4, "DD-PBE0": 0.0, "HISS": 0.07, "HSE06, relaxed": 0.36}, "that_level_with_the_lower_forms_one_hop_away_eV": {"r²SCAN": 1.0, "HSE06": 0.82, "DD-PBE0": 0.4, "HISS": 0.43, "HSE06, relaxed": 0.8}, "stable_charge_at_the_conduction_edge,_before_any_hop": {"r²SCAN": "+1", "HSE06": "+1", "DD-PBE0": "−1", "HISS": "+1", "HSE06, relaxed": "+1"}, "those_methods_agree_on_it": false, "formation_energy_of_this_site's_vacancy_with_no_H,_before_any_settling_elsewhere,_by_charge_eV": {"+2": {"r²SCAN": 2.87, "HSE06": 3.25, "DD-PBE0": 4.13, "HISS": 4.33}, "0": {"r²SCAN": 4.33, "HSE06": 4.21, "DD-PBE0": 4.31, "HISS": 4.76, "HSE06, relaxed": 4.2}}, "energy_of_filling_it_from_H₂,_for_each_H,_with_electrons_at_the_conduction_edge_eV": {"from charge 0 to +1": {"r²SCAN": -1.27, "HSE06": -0.9, "DD-PBE0": -0.51, "HISS": -0.65, "HSE06, relaxed": -0.87}, "from charge +2 to +1": {"r²SCAN": 0.19, "HSE06": 0.06, "DD-PBE0": -0.34, "HISS": -0.22}}, "notes": ["At charge +1, the film doesn't go back once the defect is undone, but in r²SCAN stays 0.09 eV over where it began.", "At charge 0, in r²SCAN, the highest filled level lies over the conduction edge or within 0.6 eV of it, so in a larger cell the band may take its electrons.", "At charge −1, in r²SCAN, the highest filled level lies over the conduction edge or within 0.3 eV of it, so in a larger cell the band may take its electrons.", "At charge −1, a start whose charge was trapped further off, and so doesn't count as this defect's, lay 0.2 eV lower in the search.", "At charge −1, the film doesn't go back once the defect is undone, but in r²SCAN stays 0.90 eV over where it began.", "In DD-PBE0, the other charge is the stable one after that hop."], "note_on_the_runs": "A run of rough relaxations has up to four, with the time of all and the steps of the longest.", "run_times": ["rough r²SCAN relaxations of a search, in our DFT code, 27 runs (168 atoms): 43 to 633 s each on 8 vCPUs (AMD EPYC, Intel Xeon).", "relaxations with a learned potential, and not DFT, 2 runs (168 atoms): 4 to 7 s each on one shared H100.", "rough r²SCAN relaxations of a search, in our DFT code, 55 runs (168 atoms): 165 to 1,835 s each on 4 vCPUs (AMD EPYC, AMD EPYC 9755, Intel Xeon).", "r²SCAN relaxation and single point, in our DFT code, 6 runs (168 atoms): 163 to 632 s each on 8 vCPUs (AMD EPYC, AMD EPYC 9755).", "single points in HSE06, DD-PBE0, HISS, with the search for lower states, in our DFT code, 3 runs (168 atoms): 40 to 106 s each on one H100.", "HSE06 relaxation and single point, in our DFT code, 3 runs (168 atoms): 25 to 47 s each on one H100.", "single points in HSE06, DD-PBE0, HISS, with the search for lower states, in our DFT code, 2 runs (168 atoms): 38 to 39 s each on one H200.", "HSE06 relaxation and single point, in our DFT code, 2 runs (168 atoms): 26 to 29 s each on one H200.", "r²SCAN force constants by finite differences, in our DFT code, 3 runs (168 atoms): 245 to 382 s each on 8 vCPUs (AMD EPYC, AMD EPYC 9755, Intel Xeon).", "the molecule O₂ in each method, in our DFT code (2 atoms): 69 s on one H200.", "the molecule H₂ in each method, in our DFT code (2 atoms): 52 s on one H200.", "r²SCAN relaxation and single point, in our DFT code (168 atoms): 14 s on one H100.", "single points in r²SCAN, HSE06, DD-PBE0, HISS, with the search for lower states, in our DFT code (168 atoms): 129 s on one H100.", "single points in HSE06, with the search for lower states, in our DFT code (168 atoms): 36 s on one H200."]}